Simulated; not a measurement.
{"formula": "ScPd5Cu2", "space_group": "Pbam", "property": "plasma frequency and Fermi velocity", "method": {"name": "r²SCAN", "program": "The DFT code and BoltzTraP2 26.3.1", "known_error": "In our tests on 28 metals, its plasma frequencies missed the measured ones by 13% in the median and were mostly too high, most of all in the magnets Fe and FeSn, at 1.7 and 2.6 times the measured."}, "notes": ["BoltzTraP2 interpolated the bands from 2699 irreducible k-points. The sums over the Fermi surface are at 300 K, without spin–orbit coupling. The plasma frequency is Drude's, unscreened. All electrons are taken to have one mean free path λ, which isn't calculated. Correlations that make electrons heavier are left out."], "structure": {"cell": {"a": 5.418, "b": 10.791, "c": 3.989}, "sites": [["Sc", "2a", 0, 0, 0], ["Pd", "2c", 0, 0.5, 0], ["Pd", "4g", 0.0387, 0.2446, 0], ["Pd", "4h", 0.2251, 0.881, 0.5], ["Cu", "4h", 0.2154, 0.6322, 0.5]], "relaxed_in": "r²SCAN", "starting_structure": "a calculated one from the Alexandria database"}, "values": {"plasma_frequency_eV": 4.07, "rms_fermi_velocity_1e5_m_per_s": 6.16, "resistivity_times_mean_free_path_1e-16_ohm_m2": 19.3, "lowest_plasma_frequency_eV": 3.26, "highest_plasma_frequency_eV": 4.7, "resistivity_times_mean_free_path_along_best_axis_1e-16_ohm_m2": 15.6, "resistivity_times_mean_free_path_along_worst_axis_1e-16_ohm_m2": 27.9}, "ground_state": {"method": "r²SCAN", "program": "dft", "energy_above_hull_meV_per_atom": 60, "magnetic_order": "none"}, "notes_on_the_results": {"notes": ["The plasma frequency is 4.70 eV along a, 4.13 along b and 3.26 along c, with a root mean square of 4.07. On their own k-mesh, these sums have 0.24 states per eV and atom at the Fermi level.", "The resistivity times λ is 15.6 × 10⁻¹⁶ Ω m² along a, 18.0 along b and 27.9 along c, with a harmonic mean of 19.3."]}, "run_times": {"this_property": ["r²SCAN single point with band energies, 14 runs (16 atoms, 180 k-points): from 8 s (bands at 64 k-points) to 68 s (bands at 320 k-points) on 16 vCPUs, summing to 9.1 min.", "BoltzTraP2, band interpolation and Boltzmann transport, 5 runs (16 atoms): from 5 s (7 bands, 64 irreducible k-points) to 43 s (8 bands, 2,699 irreducible k-points) on 4 vCPUs (Intel Xeon), summing to 69 s.", "Together these used 2.5 vCPU-hours."]}}